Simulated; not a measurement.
{"formula": "InNbF6", "space_group": "R-3", "property": "electronic permittivity and Born charges", "method": {"name": "HSE06 perturbation theory, with the ions held, on the structure from r²SCAN", "program": "dft", "known_error": "In our tests of HSE06 on 19 crystals without moments, the electronic permittivity was typically 2% from the measured one, and at worst 35% too low."}, "notes": ["The indices and the reflectance, at normal incidence, hold well below the gap and above the vibrations, and the polarisability is by Clausius and Mossotti's relation. A single permittivity is a mean over directions, and the single index and the reflectance follow from the mean electronic permittivity. The principal indices are listed lowest first, and the birefringence is their spread.", "Tensors have x along a and y in the plane of a and b, and a Born tensor is that of the atom at its site's listed position, with a row for each direction of the field.", "The structure's stability wasn't tested in HSE06.", "The remaining notes are on the crystal's structure and ground state.", "The gap of a halide in r²SCAN is typically 25 to 35% too narrow, by our tests."], "caution": "The crystal's structure or ground state is in some doubt; see the notes after the results.", "structure": {"cell": {"a": 5.365, "c": 18.197}, "sites": [["In", "3a", 0, 0, 0], ["Nb", "3b", 0, 0, 0.5], ["F", "18f", -0.0133, 0.2814, 0.5614]], "relaxed_in": "r²SCAN", "starting_structure": "a calculated one, made by putting other elements into a structure from the Materials Project or the Crystallography Open Database and relaxing it with the learned potential PET-OMat"}, "values": {"electronic_permittivity": 2.48, "refractive_index": 1.57, "principal_refractive_indices": [1.556, 1.556, 1.611], "birefringence": 0.056, "reflectance_below_the_gap": 0.05, "electronic_polarisability_Å3_per_formula_unit": 11.9, "electronic_permittivity_tensor": [[2.42, 0, 0], [0, 2.42, 0], [0, 0, 2.6]], "born_charges_e": [{"site": "In", "mean": 1.78, "tensor": [[1.45, -0.15, 0], [0.15, 1.45, 0], [0, 0, 2.43]]}, {"site": "Nb", "mean": 5.63, "tensor": [[5.48, 0.39, 0], [-0.39, 5.48, 0], [0, 0, 5.92]]}, {"site": "F", "mean": -1.23, "tensor": [[-0.76, 0.25, 0.24], [0.33, -1.55, -0.94], [0.25, -0.92, -1.39]]}]}, "ground_state": {"method": "r²SCAN", "program": "dft", "energy_above_hull_meV_per_atom": 24, "magnetic_order": "none"}, "notes_on_the_results": {"notes": ["The remaining notes are on the crystal's structure and ground state.", "The crystal's relaxation moved far from the starting structure.", "The crystal lies 24 meV per atom above another structure of this formula, one from our own calculations in space group P2/c."]}, "run_times": {"this_property": ["HSE06 single point (8 atoms, 25 k-points): 7 s on 16 vCPUs (AMD EPYC).", "HSE06 DFPT permittivity and Born charges with their ground state (8 atoms, 25 k-points, further k-points of its own for the field's response): 27 s on 16 vCPUs (AMD EPYC).", "Together these used 9.1 vCPU-minutes."]}}